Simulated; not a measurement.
{"formula": "UNi2Si2", "space_group": "I4/mmm", "property": "orbital make-up of the electronic states", "method": {"name": "r²SCAN, with Löwdin's projections of the states", "program": "our DFT code", "known_error": "In our tests on 61 crystals, our DFT code and VASP agreed within 0.05 eV on a centre and 1 point on a share nine times in ten, but another choice of orbitals often changes a share by 10 to 60% of itself, and typically moves a centre by 0.1 eV, or by 0.3 for an early metal's d and 0.7 for a metal's p."}, "notes": ["Our DFT code projects the states on free atoms' orbitals, made orthogonal by Löwdin's method, and our own script averages over energy, so counts and shares are approximate.", "A shell's centre is the mean energy of the middle 80% of its filled states, over all its element's atoms, and its marks are the means around their 10% and 90% points. Its count includes its share of the bonds, so a formally empty shell has one too.", "Energies are from the Fermi level, and states are counted down to −12 eV, or −17 for U 6d and Si 3p. A shell may have gaps between its marks, so its centre is a mean and needn't be a level. Weight in a distant band can pull a mark far out, and the centre too.", "In reality the 5f states of U are much changed by spin–orbit coupling and by correlation, which are left out, so their figures are only a rough guide.", "Densities of states are of both spins, and are converged to about 5%, except beside narrow peaks and in dips. Those at the Fermi level are averaged over about 0.1 eV, so beside a steep edge they take in its tail.", "The rest of the states lies in shells that aren't named, such as most elements' outer s, or in no orbital, as between the atoms. Most metals' empty p shells aren't projected on, so their neighbours' counts and shares take in part of that weight.", "The d shell of U is wide enough to take in part of the neighbours' states, so its weight in the filled states and at the Fermi level can be too high.", "The remaining notes are on the crystal's structure and ground state.", "A partly filled 5f shell has several states in r²SCAN, and a calculation can end in one that is up to 0.1 eV per atom above the lowest, with another gap and another ranking of the magnetic orders. In our tests, r²SCAN's volumes for metals with moments on uranium ran from 4% too small to 7% too large.", "DFT can miss strong correlation in the 5f bands of uranium, so the real states at the Fermi level may be quite different.", "r²SCAN can give a metal moments that are too large, or that the real one lacks, and can choose the wrong order."], "caution": "The crystal's structure or ground state is in some doubt; see the notes after the results.", "values": {"filled_shells": {"U 6d": {"electrons_per_atom": 3.0, "centre_eV": -3.4, "lower_mark_eV": -8.8, "upper_mark_eV": -0.6}, "U 5f": {"electrons_per_atom": 2.8, "centre_eV": -0.93, "lower_mark_eV": -2.9, "upper_mark_eV": -0.3}, "Ni 3d": {"electrons_per_atom": 8.8, "centre_eV": -2.44, "lower_mark_eV": -4.0, "upper_mark_eV": -0.9}, "Si 3p": {"electrons_per_atom": 2.9, "centre_eV": -3.7, "lower_mark_eV": -6.5, "upper_mark_eV": -1.0}}, "states_at_the_fermi_level_per_eV_per_atom": 0.56, "mean_states_per_eV_per_atom_in_ranges_from_the_fermi_level": {"−1.5 to 0 eV": 0.95, "−0.3 to 0 eV": 0.53, "0 to 0.3 eV": 0.63, "0 to 1.5 eV": 1.07}, "shares_at_the_fermi_level_percent": {"U 5f": 39, "Ni 3d": 31, "U 6d": 13, "Si 3p": 12, "the rest": 6}, "states_at_the_fermi_level_per_eV_per_atom_of_its_element": {"U 6d": 0.37, "U 5f": 1.08, "Ni 3d": 0.43, "Si 3p": 0.17}}, "structure": {"cell": {"a": 4.009, "c": 9.295}, "sites": [["U", "2a", 0, 0, 0], ["Ni", "4d", 0, 0.5, 0.25], ["Si", "4e", 0, 0, 0.3719]], "relaxed_in": "r²SCAN", "starting_structure": "a measured one from the Crystallography Open Database"}, "ground_state": {"method": "r²SCAN", "program": "our DFT code", "energy_above_hull_meV_per_atom": 0, "magnetic_order": "antiferromagnetic"}, "notes_on_the_results": {"notes": ["Within 1.5 eV of the Fermi level the density of states, per eV and atom and averaged over about 0.1 eV, is highest (2.26) at −0.60 eV. It stays above half of that from −0.88 to −0.43 eV. Within 1.5 eV of the Fermi level it is lowest (0.50) at −0.15 eV.", "The remaining notes are on the crystal's structure and ground state.", "The ground state's moments on uranium are the spins alone, without the orbital moments that spin–orbit coupling brings. The real moments on uranium, and their order, may be quite different, and in many such metals they vanish."]}, "run_times": {"this_property": ["Our DFT code, r²SCAN single point with density of states (10 atoms, 324 k-points, 1,792-point k-mesh for the density of states, spin-polarised): 19 s on 16 vCPUs (AMD EPYC)."]}}